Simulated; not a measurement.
{"film": "amorphous InGaZnO₄", "defect": "an oxygen vacancy", "method": "Plane-wave PAW DFT in VASP 6.6.1, with the potentials In_d, Ga_d_GW, Zn, O and H, at 450 eV, in a periodic amorphous cell of about 72 metal atoms, made self-consistent at the one k-point (¼, ¼, ¼). Each run begins with a rough one in PBEsol, which in a charged cell gives a BRMIX warning, as it starts from neutral atoms. Every run is a single point at a structure that r²SCAN relaxed in our DFT code, in a cell that a learned potential had quenched. A defect's structure is a minimum from a search about one site. It needn't be the lowest there, nor its charge the stable one. The cell has one defect for about 100 O, and a uniform background cancels any charge. Its O are matched to the perfect film's by the least movement, which also names any vacant site, and a distance from the defect is from the nearest of that site and its H. The O K edge is the absorption of X-rays by one O's 1s electron, in the dipole approximation, as the mean of three polarisations. The cell is made self-consistent, without spin, with a whole 1s electron or half of one taken from that O and from the cell, in the meta-GGA r²SCAN or LAK. With that density held, the empty levels are found at four special k-points. A line's energy is its level, plus the cost in total energy of the whole hole in the same functional, plus one constant for each method, which puts crystalline ZnO's highest peak at 537.6 eV, the median of seven published spectra, which span 1.1 eV. Lines are Gaussians, 1 eV wide at half height, and there are no vibrations or excitations of a second electron. Everything is for 528 to 548 eV. The edge is where the cross-section first reaches 0.25 Mb, the mean energy is weighted by it, and a peak is a maximum that stands out by 3% of the highest. An initial-state shift is the depth of r²SCAN's 1s level with no hole, less the mean in the perfect cell. For that, the levels of the half of the atoms that lie furthest from the defect are aligned with the perfect cell's. The O is the hydroxyl's, or at a vacancy the one within 4 Å whose level the vacancy changes most, up or down. It's compared with the O at the same site of the perfect film. A film's spectrum would be the mean over all its O. The initial-state shifts aren't corrected for the charged defect's periodic images or background. In, Ga and Zn count as bonded to O within 2.65, 2.35 and 2.5 Å, and to H within 2.45, 2.2 and 2.25, and H to O within 1.3.", "film's_making": "The film is modelled by 8 cubic, periodic and stoichiometric cells of 168 atoms, with no surface and no hydrogen of their own. A learned potential cooled each from a melt, at 10 K/ps from 1,900 to 700 K, at no pressure. r²SCAN relaxed the cells to zero pressure, though a cube keeps a shear stress of about 1 GPa, and aged them: it put a vacancy (neutral, and +2) or a proton at each O, or a hydride beside each metal atom, relaxed, undid that and relaxed again, and kept any form that was over 0.04 eV lower with no O–O or metal–metal bond. A wider search can still find lower ones. A sputtered or ALD film isn't made so, and its structure may differ.", "known_errors": "At three sites in r²SCAN with a whole hole, a 3×3×3 mesh in place of the four k-points changed the cross-section by 1% on average, and moved the edge and peaks by at most 0.1 eV, though a faint peak can come or go. No larger cell was tried, and no second code has repeated a spectrum.", "lab_check": "Six measured peaks of crystalline β-Ga₂O₃, In₂O₃ and Mg(OH)₂ were compared with our nearest ones. On the scale that we had fixed beforehand, from the highest peaks of ZnO and MgO, r²SCAN's with a whole hole were 1.0 eV off on average, or 30% of the peaks' spacing, which misses our bar of 15%. That matched different peaks of MgO, so after seeing the spectra we set the scale here on ZnO alone. On it the miss is 0.5 eV (15%) with a whole hole in either functional, which is no fresh test. Half a hole does as well on the oxides, but gives no separate first peak in the hydroxide. The heights weren't checked, and we found no measured spectrum of a film like these or of a defect.", "series": "O K edges: oxygen vacancies in amorphous InGaZnO₄", "cell": {"name": "cell 3, site 99, from a later search", "atoms_with_no_defect": "In24 Ga24 Zn24 O96", "side_Å": 12.92, "film's_density_g/cm³": 5.84}, "charge": "+2", "metals_about_the_vacant_site_in_the_perfect_film": "InGaZn2", "atoms_within_4_Å_of_the_defect_or_described_below,_by_their_numbers_in_this_cell,_xyz_in_Å": "the vacant site: 0.00 0.00 0.00; O 99: 1.09 -0.53 1.16; Zn 53: 0.42 -1.82 -0.08; O 89: 0.25 -0.62 -1.77; Ga 34: -0.29 0.39 1.98; Zn 54: 1.64 0.65 -1.70; In 17: -1.61 0.36 -1.92; O 90: -0.95 2.05 1.57; O 101: -0.96 2.41 -1.30; O 141: -2.87 0.72 -0.18; O 82: -1.20 -2.72 0.51; O 106: -1.81 -0.55 2.35; Ga 45: -2.09 2.39 0.20; O 76: 1.05 1.23 3.06; O 153: 3.09 -0.79 -1.44; In 2: 2.80 0.34 2.14; O 75: 1.63 -3.02 -0.93; O 93: -2.36 -1.60 -2.16; O 161: 2.74 2.16 -1.04; Ga 31: -2.54 -2.68 -0.73; Zn 64: -3.58 -0.58 1.35; In 22: 1.67 -2.08 -2.87", "about_this_form": ["A wider search in r²SCAN has since found a lower form at this site and charge."], "O": "atom 99", "is": "the most changed O within 4 Å", "neighbours_(and_how_many_O_each_metal_has)": "Ga at 1.85 Å (4 O), Zn at 1.91 Å (4 O), In at 2.16 Å (5 O)", "from_the_defect_Å": 1.68, "in_the_perfect_film": "Zn at 1.93 Å (4 O), Zn at 2.04 Å (5 O), In at 2.12 Å (5 O)", "moved_from_there_Å": 1.35, "initial-state_shift_in_r²SCAN_eV": 0.23, "of_which_the_change_from_the_perfect_film_eV": 0.74, "absorption_in_the_perfect_film": {"cross-section_in_Mb_at_every_0.5_eV_from_528_eV": {"r²SCAN, whole hole": "0.00 0.00 0.00 0.01 0.05 0.13 0.25 0.37 0.51 0.65 0.74 0.82 0.87 0.82 0.69 0.69 0.73 0.69 0.63 0.58 0.58 0.64 0.69 0.63 0.53 0.47 0.44 0.43 0.41 0.38 0.36 0.35 0.34 0.36 0.37 0.35 0.36 0.34 0.35 0.39 0.42", "r²SCAN, half a hole": "0.00 0.00 0.01 0.03 0.09 0.20 0.32 0.43 0.55 0.63 0.72 0.87 0.96 0.83 0.76 0.84 0.86 0.81 0.75 0.71 0.75 0.85 0.84 0.75 0.64 0.57 0.54 0.55 0.51 0.48 0.46 0.43 0.42 0.42 0.39 0.39 0.38 0.39 0.42 0.46 0.47", "LAK, whole hole": "0.00 0.00 0.00 0.01 0.06 0.15 0.26 0.38 0.53 0.65 0.73 0.82 0.87 0.79 0.67 0.67 0.70 0.66 0.59 0.54 0.55 0.62 0.67 0.59 0.50 0.45 0.43 0.41 0.40 0.37 0.36 0.34 0.33 0.36 0.36 0.35 0.36 0.34 0.35 0.39 0.42"}, "peaks_in_eV_(and_Mb)": {"r²SCAN, whole hole": "534.0 (0.87), 536.0 (0.73), 539.0 (0.69), 544.8 (0.37)", "r²SCAN, half a hole": "533.9 (0.96), 535.8 (0.87), 538.7 (0.86)", "LAK, whole hole": "534.0 (0.87), 535.9 (0.70), 538.9 (0.67), 544.8 (0.36)"}, "edge_eV": {"r²SCAN, whole hole": 531.01, "r²SCAN, half a hole": 530.73, "LAK, whole hole": 530.95}, "mean_energy_eV": {"r²SCAN, whole hole": 538.3, "r²SCAN, half a hole": 538.4, "LAK, whole hole": 538.26}}, "absorption_with_the_defect": {"cross-section_in_Mb_at_every_0.5_eV_from_528_eV": {"r²SCAN, whole hole": "0.00 0.00 0.00 0.00 0.00 0.01 0.04 0.12 0.30 0.62 0.94 1.16 1.18 1.01 0.77 0.65 0.64 0.65 0.64 0.58 0.52 0.47 0.47 0.50 0.49 0.48 0.48 0.46 0.42 0.38 0.35 0.37 0.40 0.42 0.41 0.41 0.45 0.49 0.52 0.51 0.46", "r²SCAN, half a hole": "0.00 0.00 0.00 0.00 0.00 0.02 0.07 0.16 0.30 0.45 0.71 1.05 1.34 1.27 1.00 0.81 0.75 0.79 0.82 0.73 0.63 0.57 0.60 0.63 0.61 0.60 0.60 0.55 0.49 0.43 0.42 0.46 0.49 0.47 0.45 0.46 0.50 0.57 0.58 0.54 0.48", "LAK, whole hole": "0.00 0.00 0.00 0.00 0.00 0.01 0.04 0.13 0.34 0.70 1.02 1.20 1.16 0.94 0.69 0.58 0.59 0.62 0.61 0.56 0.49 0.45 0.45 0.47 0.47 0.47 0.47 0.45 0.42 0.39 0.36 0.36 0.40 0.42 0.41 0.41 0.44 0.48 0.50 0.49 0.45"}, "peaks_in_eV_(and_Mb)": {"r²SCAN, whole hole": "533.8 (1.20), 547.1 (0.52)", "r²SCAN, half a hole": "534.1 (1.36), 536.8 (0.82), 539.5 (0.63), 546.8 (0.58)", "LAK, whole hole": "533.6 (1.21), 536.7 (0.62), 547.1 (0.51)"}, "edge_eV": {"r²SCAN, whole hole": 531.9, "r²SCAN, half a hole": 531.84, "LAK, whole hole": 531.84}, "mean_energy_eV": {"r²SCAN, whole hole": 538.72, "r²SCAN, half a hole": 538.86, "LAK, whole hole": 538.66}}, "change_from_the_perfect_film_eV": {"edge": {"r²SCAN, whole hole": 0.89, "r²SCAN, half a hole": 1.11, "LAK, whole hole": 0.89}, "mean energy": {"r²SCAN, whole hole": 0.42, "r²SCAN, half a hole": 0.46, "LAK, whole hole": 0.39}}, "run_times": ["r²SCAN ground state, with core levels and field gradients, in VASP, 2 runs (167 to 168 atoms): 440 to 743 s each on 16 vCPUs (AMD EPYC).", "r²SCAN single point with a core hole, and its absorption at that density, in VASP, 2 runs (167 to 168 atoms): 2,400 to 2,402 s each on 16 vCPUs (AMD EPYC, Intel Xeon).", "r²SCAN single point with half a core hole, and its absorption at that density, in VASP, 2 runs (167 to 168 atoms): 2,015 to 2,284 s each on 16 vCPUs (AMD EPYC, Intel Xeon).", "LAK single point with a core hole, and its absorption at that density, in VASP, 2 runs (167 to 168 atoms): 1,550 to 2,640 s each on 16 vCPUs (AMD EPYC, Intel Xeon).", "LAK ground state, with core levels and field gradients, in VASP, 2 runs (167 to 168 atoms): 536 to 636 s each on 16 vCPUs (Intel Xeon)."]}